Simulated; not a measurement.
{"formula": "KRhUS3", "space_group": "Cmcm", "property": "magnetic ground state among collinear orders", "method": {"name": "r²SCAN", "program": "dft", "known_error": "On compounds of Ce, Yb and the actinides in our tests, it told rightly whether a magnet has a net moment or is an antiferromagnet in 29 of 41, and gave moments to 30 of 43 that have no magnetic order. Its competing phases and elements may have used any of our builds. Put on one zero, their energies agreed within 0.13 meV per atom in nine of ten, but about one magnetic run in fifty ended in another state."}, "notes": ["The moments are spins alone, and a site's is that within a sphere whose radius is about 0.4 of its atom's shortest bond.", "A label such as S1 counts that element's sites, in the structure's order.", "The values with spin–orbit coupling rest on a further run, with no atom moved and the spins started along c. All the others leave it out. A small change in an actinide's spin doesn't show that the coupling matters little.", "The polarisation is averaged over about 0.1 eV.", "A partly filled 5f shell has several states in r²SCAN, and a calculation can end in one that is up to 0.1 eV per atom above the lowest, with another gap and another ranking of the magnetic orders.", "The moments on uranium are the spins alone, without the orbital moment, which opposes the spin and is usually as large or larger. The real moments on uranium, and their order, may be quite different, or they may vanish.", "r²SCAN puts the filled 5f levels of uranium too high and the empty ones too low, which can close a gap, and then makes its magnetic order and spin polarisation unreliable.", "r²SCAN can give a metal moments that are too large, or that the real one lacks, and can choose the wrong order."], "caution": "Some of these results are doubtful; see the notes after them.", "structure": {"cell": {"a": 3.73, "b": 14.517, "c": 10.159}, "sites": [["K", "4c", 0, 0.2558, 0.25], ["Rh", "4c", 0, 0.5312, 0.25], ["U", "4a", 0, 0, 0], ["S", "4c", 0, 0.9365, 0.25], ["S", "8f", 0, 0.3722, 0.5572]], "relaxed_in": "r²SCAN", "starting_structure": "a calculated one from the Alexandria database"}, "values": {"magnetic_order": "ferromagnetic", "kind_of_order_is_decided_in_this_method": false, "net_moment_μB_per_formula_unit": 1.01, "magnetisation_T": 0.085, "site_moments_μB": {"Rh": -0.23, "U": 1.32, "S1": -0.05, "S2": -0.08}, "spin_polarisation_at_fermi_level_percent": 56, "with_spin_orbit": {"sizes_of_spin_moments_μB": {"Rh": 0.17, "U": 1.15}, "net_spin_moment_μB_per_formula_unit": 0.94}, "without_it_on_the_same_k_points": {"sizes_of_spin_moments_μB": {"Rh": 0.24, "U": 1.33}, "net_spin_moment_μB_per_formula_unit": 1.0}, "list_of_orders": [{"order": "spins opposed in none of the U–U pairs at 3.73 Å, none at 5.08 Å and all at 7.49 Å", "energy_meV_per_magnetic_atom": -0.4}, {"order": "spins opposed in none of the U–U pairs at 3.73 Å, all at 5.08 Å and all at 7.49 Å", "energy_meV_per_magnetic_atom": -0.2}, {"order": "spins opposed in none of the U–U pairs at 3.73 Å, all at 5.08 Å and none at 7.49 Å", "energy_meV_per_magnetic_atom": -0.2}, {"order": "parallel spins", "energy_meV_per_magnetic_atom": 0}]}, "ground_state": {"method": "r²SCAN", "program": "dft", "energy_above_hull_meV_per_atom": 47}, "notes_on_the_results": {"notes": ["By their coarse meshes of k-points, the list's energies can be several meV off.", "The magnetic order is undecided, since the lowest states are too close to rank with confidence. One of them has opposed spins and no net moment, and the values are for another. The pairs that S bridges at over 140° are U–S–U at 5.08 Å (140°), all parallel.", "This is the lowest state found from 13 collinear starts. The list's distances and energies, per U, are from rougher runs with fewer k-points, on the structure relaxed from parallel spins. The differences below zero are too small for those runs to tell, and the lowest had no final run. The list leaves out further states, from +2.4 up."]}}